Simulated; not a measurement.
{"material": "amorphous HfO₂ on GaN", "family": "amorphous insulators on GaN and silicon carbide", "design": {"channel": "GaN", "host": "Hf", "guest": null, "share": 0.5, "nitrogen": 0}, "what": "one periodic stack of amorphous HfO₂ and GaN(0001), with two interfaces", "formula": "Ga120Hf35H18N120O79", "method": "Quenched from the melt with the learned potential PET-MAD, and partly relaxed in r²SCAN with the channel's inner planes held. The barriers use this stack's line-up, HSE06 edges for the channel, and dielectric-dependent PBE0 edges for the vibrating glass. The channel is two mirrored halves, whose backs are capped with hydrogen and face each other across a gap.", "check_against_measurements": {"summary": "Barriers for holes were compared with 18 photoemission values from three groups, mostly of simple oxides on GaN. A change of insulator within one group's values was 0.63 eV off, against 1.03 eV for predicting no change, but among the metal oxides alone it was hardly better than predicting no change. Barriers for electrons failed the same check (1.6 eV off, no better than no change), and oxynitrides, the interface's own dipole and the other properties are unchecked.", "properties": {"barrier for holes": {"bar": "missed, with an error in a change of 0.63 eV, where 0.5 was allowed and predicting no change gives 1.03", "least_change_taken_as_resolved": "0.65 eV"}}, "failed": {"barrier for electrons": "an error in a change of 1.63 eV, against a bar of 0.50 and 1.60 for predicting no change"}}, "caveats": ["The hybrid's gaps of these glasses can miss those of real films by about 2 eV either way. Silica's is 9.9 eV against a measured 8.9 (Afanas'ev and Stesmans, 2000), and MgO's barriers on GaN are 2.3 eV for holes and 0.1 for electrons, against a measured 1.2 and 2.8 (Supardan and colleagues, 2019)."], "caution": "Some of these results are doubtful; see the notes after them.", "against_photoemission": "In this design's mean, the barrier for holes is 0.26 eV above the median of 2 series of measurements (whose values span 1.3 eV).", "quench_ps": 13.8, "barriers_ev": {"electrons": 1.935, "holes": 1.148}, "r2scan_gap_at_one_k_point_ev": 2.34, "largest_force_left_ev_angstrom": 0.113, "structure_from_learned_potential": {"lattice_angstrom": [[9.567, 5.524, 0.0], [-9.567, 5.524, 0.0], [0.0, 0.0, 44.434]], "sites_fractional": [["Ga", 0.9997, 0.4986, 0.6342], ["Ga", 0.159, 0.8271, 0.6301], ["Ga", 0.9912, 0.9948, 0.6314], ["Ga", 0.1621, 0.3316, 0.6297], ["Ga", 0.3272, 0.6675, 0.6319], ["Ga", 0.3246, 0.162, 0.6314], ["Ga", 0.4935, 0.4973, 0.6323], ["Ga", 0.6631, 0.831, 0.6311], ["Ga", 0.4987, 0.004, 0.6305], ["Ga", 0.6603, 0.3348, 0.6312], ["Ga", 0.8286, 0.6638, 0.6319], ["Ga", 0.8288, 0.1714, 0.6321], ["N", 0.1614, 0.6632, 0.6166], ["N", 0.3282, 0.9974, 0.6176], ["N", 0.1589, 0.1621, 0.6167], ["N", 0.3298, 0.5016, 0.6177], ["N", 0.497, 0.8341, 0.6175], ["N", 0.4907, 0.3301, 0.617], ["N", 0.66, 0.6637, 0.6171], ["N", 0.8276, 0.0019, 0.618], ["N", 0.6634, 0.1695, 0.6165], ["N", 0.833, 0.4978, 0.618], ["N", 0.9936, 0.8301, 0.6164], ["N", 0.9968, 0.3333, 0.6169], ["Ga", 0.1656, 0.6654, 0.573], ["Ga", 0.3327, 0.9998, 0.5731], ["Ga", 0.1656, 0.1658, 0.5729], ["Ga", 0.3335, 0.5007, 0.5733], ["Ga", 0.4996, 0.8333, 0.5733], ["Ga", 0.4989, 0.333, 0.5731], ["Ga", 0.6659, 0.6661, 0.5732], ["Ga", 0.8328, 0.0007, 0.5734], ["Ga", 0.6668, 0.1673, 0.5729], ["Ga", 0.8342, 0.4998, 0.5737], ["Ga", 0.9989, 0.8327, 0.5728], ["Ga", 0.9993, 0.3338, 0.5732], ["N", 0.0, 0.5, 0.5586], ["N", 0.1667, 0.8333, 0.5586], ["N", 0.0, 0.0, 0.5586], ["N", 0.1667, 0.3333, 0.5586], ["N", 0.3333, 0.6667, 0.5586], ["N", 0.3333, 0.1667, 0.5586], ["N", 0.5, 0.5, 0.5586], ["N", 0.6667, 0.8333, 0.5586], ["N", 0.5, 0.0, 0.5586], ["N", 0.6667, 0.3333, 0.5586], ["N", 0.8333, 0.6667, 0.5586], ["N", 0.8333, 0.1667, 0.5586], ["Ga", 0.0, 0.5, 0.5145], ["Ga", 0.1667, 0.8333, 0.5145], ["Ga", 0.0, 0.0, 0.5145], ["Ga", 0.1667, 0.3333, 0.5145], ["Ga", 0.3333, 0.6667, 0.5145], ["Ga", 0.3333, 0.1667, 0.5145], ["Ga", 0.5, 0.5, 0.5145], ["Ga", 0.6667, 0.8333, 0.5145], ["Ga", 0.5, 0.0, 0.5145], ["Ga", 0.6667, 0.3333, 0.5145], ["Ga", 0.8333, 0.6667, 0.5145], ["Ga", 0.8333, 0.1667, 0.5145], ["N", 0.1667, 0.6667, 0.5001], ["N", 0.3333, 1.0, 0.5001], ["N", 0.1667, 0.1667, 0.5001], ["N", 0.3333, 0.5, 0.5001], ["N", 0.5, 0.8333, 0.5001], ["N", 0.5, 0.3333, 0.5001], ["N", 0.6667, 0.6667, 0.5001], ["N", 0.8333, 1.0, 0.5001], ["N", 0.6667, 0.1667, 0.5001], ["N", 0.8333, 0.5, 0.5001], ["N", 0.0, 0.8333, 0.5001], ["N", 1.0, 0.3333, 0.5001], ["Ga", 0.1667, 0.6667, 0.4561], ["Ga", 0.3333, 1.0, 0.4561], ["Ga", 0.1667, 0.1667, 0.4561], ["Ga", 0.3333, 0.5, 0.4561], ["Ga", 0.5, 0.8333, 0.4561], ["Ga", 0.5, 0.3333, 0.4561], ["Ga", 0.6667, 0.6667, 0.4561], ["Ga", 0.8333, 1.0, 0.4561], ["Ga", 0.6667, 0.1667, 0.4561], ["Ga", 0.8333, 0.5, 0.4561], ["Ga", 0.0, 0.8333, 0.4561], ["Ga", 1.0, 0.3333, 0.4561], ["N", 0.0, 0.5, 0.4417], ["N", 0.1667, 0.8333, 0.4417], ["N", 0.0, 0.0, 0.4417], ["N", 0.1667, 0.3333, 0.4417], ["N", 0.3333, 0.6667, 0.4417], ["N", 0.3333, 0.1667, 0.4417], ["N", 0.5, 0.5, 0.4417], ["N", 0.6667, 0.8333, 0.4417], ["N", 0.5, 0.0, 0.4417], ["N", 0.6667, 0.3333, 0.4417], ["N", 0.8333, 0.6667, 0.4417], ["N", 0.8333, 0.1667, 0.4417], ["Ga", 0.0, 0.5, 0.3976], ["Ga", 0.1667, 0.8333, 0.3976], ["Ga", 0.0, 0.0, 0.3976], ["Ga", 0.1667, 0.3333, 0.3976], ["Ga", 0.3333, 0.6667, 0.3976], ["Ga", 0.3333, 0.1667, 0.3976], ["Ga", 0.5, 0.5, 0.3976], ["Ga", 0.6667, 0.8333, 0.3976], ["Ga", 0.5, 0.0, 0.3976], ["Ga", 0.6667, 0.3333, 0.3976], ["Ga", 0.8333, 0.6667, 0.3976], ["Ga", 0.8333, 0.1667, 0.3976], ["N", 0.1667, 0.6667, 0.3832], ["N", 0.3333, 1.0, 0.3832], ["N", 0.1667, 0.1667, 0.3832], ["N", 0.3333, 0.5, 0.3832], ["N", 0.5, 0.8333, 0.3832], ["N", 0.5, 0.3333, 0.3832], ["N", 0.6667, 0.6667, 0.3832], ["N", 0.8333, 1.0, 0.3832], ["N", 0.6667, 0.1667, 0.3832], ["N", 0.8333, 0.5, 0.3832], ["N", 0.0, 0.8333, 0.3832], ["N", 1.0, 0.3333, 0.3832], ["H", 0.3333, 1.0, 0.3603], ["H", 0.1667, 0.1667, 0.3603], ["H", 0.3333, 0.5, 0.3603], ["H", 0.5, 0.8333, 0.3603], ["H", 0.6667, 0.6667, 0.3603], ["H", 0.6667, 0.1667, 0.3603], ["H", 0.8333, 0.5, 0.3603], ["H", 0.0, 0.8333, 0.3603], ["H", 1.0, 0.3333, 0.3603], ["Ga", 0.0009, 0.5034, 0.0015], ["Ga", 0.1697, 0.8367, 0.0017], ["Ga", 0.0059, 0.0017, 0.9989], ["Ga", 0.1736, 0.3372, 0.9992], ["Ga", 0.3352, 0.6662, 0.0013], ["Ga", 0.3374, 0.1735, 0.9974], ["Ga", 0.5061, 0.5008, 0.002], ["Ga", 0.6708, 0.8371, 0.9993], ["Ga", 0.5055, 0.0065, 0.0019], ["Ga", 0.6691, 0.3344, 0.0017], ["Ga", 0.8358, 0.6684, 0.0023], ["Ga", 0.8359, 0.1658, 0.9988], ["N", 0.1693, 0.6686, 0.0154], ["N", 0.3359, 0.0065, 0.0139], ["N", 0.1714, 0.1714, 0.0134], ["N", 0.3378, 0.5018, 0.0147], ["N", 0.5025, 0.8358, 0.014], ["N", 0.5009, 0.3328, 0.0154], ["N", 0.6699, 0.6702, 0.0151], ["N", 0.8389, 0.0008, 0.0138], ["N", 0.673, 0.1684, 0.0153], ["N", 0.835, 0.5014, 0.0154], ["N", 0.0028, 0.8349, 0.0151], ["N", 0.0047, 0.3358, 0.0129], ["Ga", 0.167, 0.667, 0.059], ["Ga", 0.3337, 0.0018, 0.0582], ["Ga", 0.1678, 0.1674, 0.0577], ["Ga", 0.3336, 0.4998, 0.0586], ["Ga", 0.5008, 0.8336, 0.0583], ["Ga", 0.4994, 0.3324, 0.0587], ["Ga", 0.667, 0.6675, 0.0588], ["Ga", 0.8344, 0.0001, 0.0578], ["Ga", 0.6681, 0.1669, 0.0588], ["Ga", 0.8334, 0.5, 0.0591], ["Ga", 0.0004, 0.8341, 0.0587], ["Ga", 0.0006, 0.3331, 0.0578], ["N", 0.0, 0.5, 0.0729], ["N", 0.1667, 0.8333, 0.0729], ["N", 0.0, 0.0, 0.0729], ["N", 0.1667, 0.3333, 0.0729], ["N", 0.3333, 0.6667, 0.0729], ["N", 0.3333, 0.1667, 0.0729], ["N", 0.5, 0.5, 0.0729], ["N", 0.6667, 0.8333, 0.0729], ["N", 0.5, 0.0, 0.0729], ["N", 0.6667, 0.3333, 0.0729], ["N", 0.8333, 0.6667, 0.0729], ["N", 0.8333, 0.1667, 0.0729], ["Ga", 0.0, 0.5, 0.1169], ["Ga", 0.1667, 0.8333, 0.1169], ["Ga", 0.0, 0.0, 0.1169], ["Ga", 0.1667, 0.3333, 0.1169], ["Ga", 0.3333, 0.6667, 0.1169], ["Ga", 0.3333, 0.1667, 0.1169], ["Ga", 0.5, 0.5, 0.1169], ["Ga", 0.6667, 0.8333, 0.1169], ["Ga", 0.5, 0.0, 0.1169], ["Ga", 0.6667, 0.3333, 0.1169], ["Ga", 0.8333, 0.6667, 0.1169], ["Ga", 0.8333, 0.1667, 0.1169], ["N", 0.1667, 0.6667, 0.1313], ["N", 0.3333, 1.0, 0.1313], ["N", 0.1667, 0.1667, 0.1313], ["N", 0.3333, 0.5, 0.1313], ["N", 0.5, 0.8333, 0.1313], ["N", 0.5, 0.3333, 0.1313], ["N", 0.6667, 0.6667, 0.1313], ["N", 0.8333, 1.0, 0.1313], ["N", 0.6667, 0.1667, 0.1313], ["N", 0.8333, 0.5, 0.1313], ["N", 0.0, 0.8333, 0.1313], ["N", 1.0, 0.3333, 0.1313], ["Ga", 0.1667, 0.6667, 0.1753], ["Ga", 0.3333, 1.0, 0.1753], ["Ga", 0.1667, 0.1667, 0.1753], ["Ga", 0.3333, 0.5, 0.1753], ["Ga", 0.5, 0.8333, 0.1753], ["Ga", 0.5, 0.3333, 0.1753], ["Ga", 0.6667, 0.6667, 0.1753], ["Ga", 0.8333, 1.0, 0.1753], ["Ga", 0.6667, 0.1667, 0.1753], ["Ga", 0.8333, 0.5, 0.1753], ["Ga", 0.0, 0.8333, 0.1753], ["Ga", 1.0, 0.3333, 0.1753], ["N", 0.0, 0.5, 0.1898], ["N", 0.1667, 0.8333, 0.1898], ["N", 0.0, 0.0, 0.1898], ["N", 0.1667, 0.3333, 0.1898], ["N", 0.3333, 0.6667, 0.1898], ["N", 0.3333, 0.1667, 0.1898], ["N", 0.5, 0.5, 0.1898], ["N", 0.6667, 0.8333, 0.1898], ["N", 0.5, 0.0, 0.1898], ["N", 0.6667, 0.3333, 0.1898], ["N", 0.8333, 0.6667, 0.1898], ["N", 0.8333, 0.1667, 0.1898], ["Ga", 0.0, 0.5, 0.2338], ["Ga", 0.1667, 0.8333, 0.2338], ["Ga", 0.0, 0.0, 0.2338], ["Ga", 0.1667, 0.3333, 0.2338], ["Ga", 0.3333, 0.6667, 0.2338], ["Ga", 0.3333, 0.1667, 0.2338], ["Ga", 0.5, 0.5, 0.2338], ["Ga", 0.6667, 0.8333, 0.2338], ["Ga", 0.5, 0.0, 0.2338], ["Ga", 0.6667, 0.3333, 0.2338], ["Ga", 0.8333, 0.6667, 0.2338], ["Ga", 0.8333, 0.1667, 0.2338], ["N", 0.1667, 0.6667, 0.2482], ["N", 0.3333, 1.0, 0.2482], ["N", 0.1667, 0.1667, 0.2482], ["N", 0.3333, 0.5, 0.2482], ["N", 0.5, 0.8333, 0.2482], ["N", 0.5, 0.3333, 0.2482], ["N", 0.6667, 0.6667, 0.2482], ["N", 0.8333, 1.0, 0.2482], ["N", 0.6667, 0.1667, 0.2482], ["N", 0.8333, 0.5, 0.2482], ["N", 0.0, 0.8333, 0.2482], ["N", 1.0, 0.3333, 0.2482], ["H", 0.3333, 1.0, 0.2712], ["H", 0.1667, 0.1667, 0.2712], ["H", 0.3333, 0.5, 0.2712], ["H", 0.5, 0.8333, 0.2712], ["H", 0.6667, 0.6667, 0.2712], ["H", 0.6667, 0.1667, 0.2712], ["H", 0.8333, 0.5, 0.2712], ["H", 0.0, 0.8333, 0.2712], ["H", 1.0, 0.3333, 0.2712], ["O", 0.2199, 0.8807, 0.7246], ["O", 0.9809, 0.2158, 0.7752], ["O", 0.6546, 0.6942, 0.793], ["O", 0.7192, 0.4039, 0.724], ["O", 0.9721, 0.0657, 0.9056], ["O", 0.2657, 0.2218, 0.8989], ["Hf", 0.6527, 0.5143, 0.7001], ["Hf", 0.0001, 0.6825, 0.9342], ["O", 0.8393, 0.267, 0.731], ["Hf", 0.0139, 0.3179, 0.7005], ["O", 0.1752, 0.4575, 0.8185], ["O", 0.8395, 0.6699, 0.9598], ["Hf", 0.8425, 0.1426, 0.9152], ["O", 0.5568, 0.9707, 0.7773], ["O", 0.2082, 0.3684, 0.9561], ["O", 0.1896, 0.1588, 0.7904], ["O", 0.8176, 0.9474, 0.759], ["Hf", 0.6789, 0.6781, 0.9364], ["O", 0.2813, 0.059, 0.8501], ["Hf", 0.2789, 0.8652, 0.8723], ["O", 0.2808, 0.1392, 0.6733], ["O", 0.5292, 0.393, 0.7973], ["O", 0.373, 0.0942, 0.7832], ["Hf", 0.196, 0.6649, 0.8136], ["O", 0.2495, 0.4667, 0.8975], ["Hf", 0.7656, 0.3792, 0.8779], ["O", 0.493, 0.0096, 0.9598], ["O", 0.6699, 0.8237, 0.958], ["O", 0.8314, 0.2094, 0.6734], ["O", 0.1752, 0.8259, 0.9598], ["Hf", 0.1902, 0.9762, 0.8081], ["O", 0.3163, 0.6586, 0.9593], ["O", 0.0078, 0.9002, 0.7848], ["O", 0.9611, 0.1177, 0.7156], ["O", 0.9069, 0.3787, 0.8517], ["O", 0.7097, 0.6967, 0.726], ["O", 0.9856, 0.3446, 0.9065], ["O", 0.9814, 0.6443, 0.7253], ["O", 0.0538, 0.003, 0.9597], ["O", 0.089, 0.4873, 0.7315], ["Hf", 0.5507, 0.8799, 0.8172], ["Hf", 0.3825, 0.9472, 0.7538], ["O", 0.5144, 0.1135, 0.7302], ["O", 0.7881, 0.7392, 0.8991], ["O", 0.2412, 0.6442, 0.8587], ["Hf", 0.3484, 0.8363, 0.9381], ["O", 0.8836, 0.5578, 0.9006], ["Hf", 0.4095, 0.2642, 0.8635], ["O", 0.7908, 0.6351, 0.6714], ["O", 0.1848, 0.3338, 0.7306], ["O", 0.7587, 0.2898, 0.7846], ["O", 0.1619, 0.3239, 0.6716], ["O", 0.1133, 0.7788, 0.8414], ["Hf", 0.3763, 0.2695, 0.7667], ["Hf", 0.4717, 0.5559, 0.8097], ["O", 0.5031, 0.5799, 0.9099], ["Hf", 0.4189, 0.6498, 0.8792], ["Hf", 0.0938, 0.3985, 0.8601], ["O", 0.3565, 0.2041, 0.9545], ["Hf", 0.158, 0.68, 0.7047], ["O", 0.5218, 0.022, 0.6726], ["O", 0.4719, 0.4671, 0.6744], ["O", 0.4125, 0.4361, 0.8489], ["O", 0.9732, 0.8944, 0.728], ["O", 0.7431, 0.0212, 0.8789], ["O", 0.2263, 0.1283, 0.7307], ["Hf", 0.3052, 0.3063, 0.699], ["O", 0.675, 0.9906, 0.7204], ["Hf", 0.3734, 0.383, 0.929], ["O", 0.655, 0.3158, 0.9616], ["Hf", 0.1398, 0.4888, 0.9334], ["O", 0.6929, 0.2135, 0.9067], ["O", 0.5265, 0.3346, 0.9033], ["O", 0.1392, 0.8099, 0.6716], ["O", 0.6545, 0.8287, 0.6738], ["O", 0.3874, 0.6949, 0.7998], ["O", 0.0502, 0.2113, 0.8516], ["Hf", 0.9082, 0.7288, 0.8672], ["O", 0.4242, 0.9148, 0.8415], ["O", 0.1695, 0.6754, 0.9139], ["O", 0.0362, 0.4993, 0.6755], ["O", 0.5468, 0.7233, 0.8444], ["O", 0.0532, 0.5335, 0.7841], ["Hf", 0.8164, 0.7498, 0.7661], ["O", 0.4325, 0.8151, 0.8994], ["Hf", 0.8151, 0.9148, 0.7067], ["Hf", 0.1218, 0.0379, 0.9191], ["O", 0.338, 0.4361, 0.7777], ["O", 0.3485, 0.9974, 0.9095], ["O", 0.4656, 0.3792, 0.7285], ["O", 0.5249, 0.5009, 0.9606], ["O", 0.7587, 0.0254, 0.8136], ["Hf", 0.7093, 0.4076, 0.8091], ["O", 0.8358, 0.1494, 0.9584], ["O", 0.9288, 0.8891, 0.8448], ["O", 0.3685, 0.7764, 0.7288], ["O", 0.597, 0.2867, 0.8482], ["O", 0.791, 0.5466, 0.8451], ["Hf", 0.5282, 0.1864, 0.9331], ["O", 0.0055, 0.5228, 0.9592], ["O", 0.9666, 0.9548, 0.6724], ["O", 0.8177, 0.5693, 0.7791], ["O", 0.6313, 0.329, 0.6722], ["Hf", 0.134, 0.9611, 0.6977], ["Hf", 0.5034, 0.8561, 0.694], ["Hf", 0.0399, 0.0756, 0.7563], ["O", 0.0704, 0.8454, 0.9005], ["Hf", 0.7615, 0.1047, 0.7647], ["O", 0.2368, 0.8352, 0.7886], ["Hf", 0.8967, 0.4748, 0.7493], ["Hf", 0.1427, 0.4092, 0.7712], ["O", 0.3293, 0.7009, 0.673], ["Hf", 0.8767, 0.0341, 0.8491], ["Hf", 0.6676, 0.21, 0.7009]]}, "structure_after_r2scan": {"lattice_angstrom": [[9.567, 5.524, 0.0], [-9.567, 5.524, 0.0], [0.0, 0.0, 44.434]], "sites_fractional": [["Ga", 0.0011, 0.4989, 0.6339], ["Ga", 0.1604, 0.8275, 0.63], ["Ga", 0.9925, 0.9947, 0.6312], ["Ga", 0.1639, 0.3322, 0.6298], ["Ga", 0.329, 0.6686, 0.6319], ["Ga", 0.3263, 0.1626, 0.6309], ["Ga", 0.4951, 0.4977, 0.632], ["Ga", 0.6635, 0.8306, 0.631], ["Ga", 0.5004, 0.004, 0.63], ["Ga", 0.6614, 0.335, 0.6307], ["Ga", 0.8301, 0.6642, 0.6314], ["Ga", 0.8301, 0.1718, 0.6317], ["N", 0.1628, 0.6636, 0.6165], ["N", 0.3296, 0.9976, 0.6173], ["N", 0.1599, 0.1627, 0.6166], ["N", 0.3311, 0.5021, 0.6176], ["N", 0.4984, 0.8343, 0.6171], ["N", 0.492, 0.3305, 0.6166], ["N", 0.6613, 0.664, 0.6169], ["N", 0.8285, 0.0017, 0.6179], ["N", 0.665, 0.17, 0.6162], ["N", 0.8343, 0.498, 0.6177], ["N", 0.9953, 0.8305, 0.6162], ["N", 0.9986, 0.3337, 0.6168], ["Ga", 0.1658, 0.6655, 0.5731], ["Ga", 0.3329, 0.9998, 0.5731], ["Ga", 0.1656, 0.1659, 0.5729], ["Ga", 0.3336, 0.5009, 0.5734], ["Ga", 0.4998, 0.8332, 0.5732], ["Ga", 0.499, 0.3331, 0.573], ["Ga", 0.6659, 0.6661, 0.5732], ["Ga", 0.8328, 0.0007, 0.5735], ["Ga", 0.667, 0.1675, 0.5728], ["Ga", 0.8345, 0.4999, 0.5737], ["Ga", 0.9991, 0.8327, 0.5728], ["Ga", 0.9996, 0.334, 0.5732], ["N", 0.0, 0.5, 0.5586], ["N", 0.1667, 0.8333, 0.5586], ["N", 0.0, 0.0, 0.5586], ["N", 0.1667, 0.3333, 0.5586], ["N", 0.3333, 0.6667, 0.5586], ["N", 0.3333, 0.1667, 0.5586], ["N", 0.5, 0.5, 0.5586], ["N", 0.6667, 0.8333, 0.5586], ["N", 0.5, 0.0, 0.5586], ["N", 0.6667, 0.3333, 0.5586], ["N", 0.8333, 0.6667, 0.5586], ["N", 0.8333, 0.1667, 0.5586], ["Ga", 0.0, 0.5, 0.5145], ["Ga", 0.1667, 0.8333, 0.5145], ["Ga", 0.0, 0.0, 0.5145], ["Ga", 0.1667, 0.3333, 0.5145], ["Ga", 0.3333, 0.6667, 0.5145], ["Ga", 0.3333, 0.1667, 0.5145], ["Ga", 0.5, 0.5, 0.5145], ["Ga", 0.6667, 0.8333, 0.5145], ["Ga", 0.5, 0.0, 0.5145], ["Ga", 0.6667, 0.3333, 0.5145], ["Ga", 0.8333, 0.6667, 0.5145], ["Ga", 0.8333, 0.1667, 0.5145], ["N", 0.1667, 0.6667, 0.5001], ["N", 0.3333, 1.0, 0.5001], ["N", 0.1667, 0.1667, 0.5001], ["N", 0.3333, 0.5, 0.5001], ["N", 0.5, 0.8333, 0.5001], ["N", 0.5, 0.3333, 0.5001], ["N", 0.6667, 0.6667, 0.5001], ["N", 0.8333, 1.0, 0.5001], ["N", 0.6667, 0.1667, 0.5001], ["N", 0.8333, 0.5, 0.5001], ["N", 0.0, 0.8333, 0.5001], ["N", 1.0, 0.3333, 0.5001], ["Ga", 0.1667, 0.6667, 0.4561], ["Ga", 0.3333, 1.0, 0.4561], ["Ga", 0.1667, 0.1667, 0.4561], ["Ga", 0.3333, 0.5, 0.4561], ["Ga", 0.5, 0.8333, 0.4561], ["Ga", 0.5, 0.3333, 0.4561], ["Ga", 0.6667, 0.6667, 0.4561], ["Ga", 0.8333, 1.0, 0.4561], ["Ga", 0.6667, 0.1667, 0.4561], ["Ga", 0.8333, 0.5, 0.4561], ["Ga", 0.0, 0.8333, 0.4561], ["Ga", 1.0, 0.3333, 0.4561], ["N", 0.0, 0.5, 0.4417], ["N", 0.1667, 0.8333, 0.4417], ["N", 0.0, 0.0, 0.4417], ["N", 0.1667, 0.3333, 0.4417], ["N", 0.3333, 0.6667, 0.4417], ["N", 0.3333, 0.1667, 0.4417], ["N", 0.5, 0.5, 0.4417], ["N", 0.6667, 0.8333, 0.4417], ["N", 0.5, 0.0, 0.4417], ["N", 0.6667, 0.3333, 0.4417], ["N", 0.8333, 0.6667, 0.4417], ["N", 0.8333, 0.1667, 0.4417], ["Ga", 0.0, 0.5, 0.3976], ["Ga", 0.1667, 0.8333, 0.3976], ["Ga", 0.0, 0.0, 0.3976], ["Ga", 0.1667, 0.3333, 0.3976], ["Ga", 0.3333, 0.6667, 0.3976], ["Ga", 0.3333, 0.1667, 0.3976], ["Ga", 0.5, 0.5, 0.3976], ["Ga", 0.6667, 0.8333, 0.3976], ["Ga", 0.5, 0.0, 0.3976], ["Ga", 0.6667, 0.3333, 0.3976], ["Ga", 0.8333, 0.6667, 0.3976], ["Ga", 0.8333, 0.1667, 0.3976], ["N", 0.1667, 0.6667, 0.3832], ["N", 0.3333, 1.0, 0.3832], ["N", 0.1667, 0.1667, 0.3832], ["N", 0.3333, 0.5, 0.3832], ["N", 0.5, 0.8333, 0.3832], ["N", 0.5, 0.3333, 0.3832], ["N", 0.6667, 0.6667, 0.3832], ["N", 0.8333, 1.0, 0.3832], ["N", 0.6667, 0.1667, 0.3832], ["N", 0.8333, 0.5, 0.3832], ["N", 0.0, 0.8333, 0.3832], ["N", 1.0, 0.3333, 0.3832], ["H", 0.3333, 1.0, 0.3603], ["H", 0.1667, 0.1667, 0.3603], ["H", 0.3333, 0.5, 0.3603], ["H", 0.5, 0.8333, 0.3603], ["H", 0.6667, 0.6667, 0.3603], ["H", 0.6667, 0.1667, 0.3603], ["H", 0.8333, 0.5, 0.3603], ["H", 0.0, 0.8333, 0.3603], ["H", 1.0, 0.3333, 0.3603], ["Ga", 0.0007, 0.5043, 0.0006], ["Ga", 0.1705, 0.836, 0.0009], ["Ga", 0.006, 0.997, 0.9981], ["Ga", 0.1727, 0.337, 0.999], ["Ga", 0.3351, 0.6649, 0.0017], ["Ga", 0.3366, 0.1719, 0.9965], ["Ga", 0.5058, 0.5001, 0.002], ["Ga", 0.6713, 0.8367, 0.9994], ["Ga", 0.5073, 0.007, 0.0017], ["Ga", 0.6685, 0.3327, 0.001], ["Ga", 0.836, 0.6658, 0.0035], ["Ga", 0.8381, 0.1661, 0.999], ["N", 0.1696, 0.6683, 0.0153], ["N", 0.337, 0.0065, 0.0135], ["N", 0.1701, 0.1695, 0.0127], ["N", 0.3379, 0.5005, 0.0149], ["N", 0.503, 0.8354, 0.014], ["N", 0.5, 0.3311, 0.0149], ["N", 0.6697, 0.6693, 0.0153], ["N", 0.8405, 0.9999, 0.0137], ["N", 0.6744, 0.1683, 0.0152], ["N", 0.8341, 0.4981, 0.0156], ["N", 0.0039, 0.8325, 0.0155], ["N", 0.0056, 0.3373, 0.013], ["Ga", 0.1667, 0.6669, 0.0588], ["Ga", 0.3336, 0.0018, 0.0579], ["Ga", 0.1675, 0.167, 0.0573], ["Ga", 0.3335, 0.4996, 0.0587], ["Ga", 0.5008, 0.8337, 0.0583], ["Ga", 0.4991, 0.332, 0.0584], ["Ga", 0.6668, 0.6674, 0.0589], ["Ga", 0.8347, 1.0, 0.0577], ["Ga", 0.6683, 0.1671, 0.0587], ["Ga", 0.8333, 0.4992, 0.0591], ["Ga", 0.0009, 0.834, 0.0588], ["Ga", 0.0008, 0.3337, 0.0577], ["N", 0.0, 0.5, 0.0729], ["N", 0.1667, 0.8333, 0.0729], ["N", 0.0, 0.0, 0.0729], ["N", 0.1667, 0.3333, 0.0729], ["N", 0.3333, 0.6667, 0.0729], ["N", 0.3333, 0.1667, 0.0729], ["N", 0.5, 0.5, 0.0729], ["N", 0.6667, 0.8333, 0.0729], ["N", 0.5, 0.0, 0.0729], ["N", 0.6667, 0.3333, 0.0729], ["N", 0.8333, 0.6667, 0.0729], ["N", 0.8333, 0.1667, 0.0729], ["Ga", 0.0, 0.5, 0.1169], ["Ga", 0.1667, 0.8333, 0.1169], ["Ga", 0.0, 0.0, 0.1169], ["Ga", 0.1667, 0.3333, 0.1169], ["Ga", 0.3333, 0.6667, 0.1169], ["Ga", 0.3333, 0.1667, 0.1169], ["Ga", 0.5, 0.5, 0.1169], ["Ga", 0.6667, 0.8333, 0.1169], ["Ga", 0.5, 0.0, 0.1169], ["Ga", 0.6667, 0.3333, 0.1169], ["Ga", 0.8333, 0.6667, 0.1169], ["Ga", 0.8333, 0.1667, 0.1169], ["N", 0.1667, 0.6667, 0.1313], ["N", 0.3333, 1.0, 0.1313], ["N", 0.1667, 0.1667, 0.1313], ["N", 0.3333, 0.5, 0.1313], ["N", 0.5, 0.8333, 0.1313], ["N", 0.5, 0.3333, 0.1313], ["N", 0.6667, 0.6667, 0.1313], ["N", 0.8333, 1.0, 0.1313], ["N", 0.6667, 0.1667, 0.1313], ["N", 0.8333, 0.5, 0.1313], ["N", 0.0, 0.8333, 0.1313], ["N", 1.0, 0.3333, 0.1313], ["Ga", 0.1667, 0.6667, 0.1753], ["Ga", 0.3333, 1.0, 0.1753], ["Ga", 0.1667, 0.1667, 0.1753], ["Ga", 0.3333, 0.5, 0.1753], ["Ga", 0.5, 0.8333, 0.1753], ["Ga", 0.5, 0.3333, 0.1753], ["Ga", 0.6667, 0.6667, 0.1753], ["Ga", 0.8333, 1.0, 0.1753], ["Ga", 0.6667, 0.1667, 0.1753], ["Ga", 0.8333, 0.5, 0.1753], ["Ga", 0.0, 0.8333, 0.1753], ["Ga", 1.0, 0.3333, 0.1753], ["N", 0.0, 0.5, 0.1898], ["N", 0.1667, 0.8333, 0.1898], ["N", 0.0, 0.0, 0.1898], ["N", 0.1667, 0.3333, 0.1898], ["N", 0.3333, 0.6667, 0.1898], ["N", 0.3333, 0.1667, 0.1898], ["N", 0.5, 0.5, 0.1898], ["N", 0.6667, 0.8333, 0.1898], ["N", 0.5, 0.0, 0.1898], ["N", 0.6667, 0.3333, 0.1898], ["N", 0.8333, 0.6667, 0.1898], ["N", 0.8333, 0.1667, 0.1898], ["Ga", 0.0, 0.5, 0.2338], ["Ga", 0.1667, 0.8333, 0.2338], ["Ga", 0.0, 0.0, 0.2338], ["Ga", 0.1667, 0.3333, 0.2338], ["Ga", 0.3333, 0.6667, 0.2338], ["Ga", 0.3333, 0.1667, 0.2338], ["Ga", 0.5, 0.5, 0.2338], ["Ga", 0.6667, 0.8333, 0.2338], ["Ga", 0.5, 0.0, 0.2338], ["Ga", 0.6667, 0.3333, 0.2338], ["Ga", 0.8333, 0.6667, 0.2338], ["Ga", 0.8333, 0.1667, 0.2338], ["N", 0.1667, 0.6667, 0.2482], ["N", 0.3333, 1.0, 0.2482], ["N", 0.1667, 0.1667, 0.2482], ["N", 0.3333, 0.5, 0.2482], ["N", 0.5, 0.8333, 0.2482], ["N", 0.5, 0.3333, 0.2482], ["N", 0.6667, 0.6667, 0.2482], ["N", 0.8333, 1.0, 0.2482], ["N", 0.6667, 0.1667, 0.2482], ["N", 0.8333, 0.5, 0.2482], ["N", 0.0, 0.8333, 0.2482], ["N", 1.0, 0.3333, 0.2482], ["H", 0.3333, 1.0, 0.2712], ["H", 0.1667, 0.1667, 0.2712], ["H", 0.3333, 0.5, 0.2712], ["H", 0.5, 0.8333, 0.2712], ["H", 0.6667, 0.6667, 0.2712], ["H", 0.6667, 0.1667, 0.2712], ["H", 0.8333, 0.5, 0.2712], ["H", 0.0, 0.8333, 0.2712], ["H", 1.0, 0.3333, 0.2712], ["O", 0.2189, 0.8794, 0.7248], ["O", 0.9819, 0.2217, 0.7743], ["O", 0.6672, 0.7023, 0.7915], ["O", 0.7232, 0.4056, 0.7232], ["O", 0.0148, 0.0964, 0.9118], ["O", 0.2934, 0.2345, 0.8983], ["Hf", 0.6573, 0.5182, 0.6999], ["Hf", 0.9963, 0.6966, 0.9331], ["O", 0.8413, 0.2676, 0.7303], ["Hf", 0.0165, 0.3188, 0.7005], ["O", 0.169, 0.4558, 0.8181], ["O", 0.8351, 0.6581, 0.9617], ["Hf", 0.8653, 0.147, 0.9159], ["O", 0.5558, 0.9712, 0.7768], ["O", 0.2064, 0.3715, 0.9564], ["O", 0.1973, 0.1759, 0.7884], ["O", 0.8251, 0.9546, 0.7587], ["Hf", 0.6849, 0.677, 0.9377], ["O", 0.2879, 0.0962, 0.8452], ["Hf", 0.2692, 0.8364, 0.8765], ["O", 0.2838, 0.1409, 0.6724], ["O", 0.5346, 0.4005, 0.7981], ["O", 0.3794, 0.1065, 0.7801], ["Hf", 0.198, 0.6691, 0.814], ["O", 0.2611, 0.4702, 0.9], ["Hf", 0.7659, 0.3796, 0.8788], ["O", 0.5033, 0.0112, 0.9597], ["O", 0.6721, 0.823, 0.9582], ["O", 0.8355, 0.213, 0.6726], ["O", 0.183, 0.8245, 0.9593], ["Hf", 0.2057, 0.9993, 0.8063], ["O", 0.3201, 0.6566, 0.9597], ["O", 0.0187, 0.9145, 0.7847], ["O", 0.9655, 0.1196, 0.7139], ["O", 0.9049, 0.3764, 0.8507], ["O", 0.7185, 0.7012, 0.7256], ["O", 0.9943, 0.3514, 0.9056], ["O", 0.9825, 0.6443, 0.7244], ["O", 0.0527, 0.9738, 0.9598], ["O", 0.0932, 0.4881, 0.7311], ["Hf", 0.5423, 0.8897, 0.818], ["Hf", 0.3824, 0.9487, 0.7535], ["O", 0.5179, 0.1045, 0.728], ["O", 0.8327, 0.7418, 0.9066], ["O", 0.2449, 0.6349, 0.8591], ["Hf", 0.36, 0.8366, 0.9393], ["O", 0.9042, 0.5585, 0.8996], ["Hf", 0.4247, 0.2818, 0.8615], ["O", 0.7942, 0.6372, 0.6709], ["O", 0.1879, 0.3299, 0.7318], ["O", 0.7606, 0.2941, 0.7837], ["O", 0.1663, 0.3271, 0.6717], ["O", 0.1107, 0.7666, 0.8441], ["Hf", 0.3844, 0.287, 0.7665], ["Hf", 0.4869, 0.5733, 0.8088], ["O", 0.5227, 0.5809, 0.9079], ["Hf", 0.428, 0.6422, 0.8779], ["Hf", 0.0896, 0.3956, 0.8596], ["O", 0.3425, 0.1949, 0.9528], ["Hf", 0.1616, 0.6808, 0.7046], ["O", 0.5286, 0.0239, 0.6715], ["O", 0.4757, 0.4684, 0.6738], ["O", 0.4235, 0.4597, 0.8495], ["O", 0.978, 0.8985, 0.728], ["O", 0.7638, 0.0112, 0.8821], ["O", 0.2314, 0.131, 0.7291], ["Hf", 0.3085, 0.3068, 0.6985], ["O", 0.6811, 0.9906, 0.7198], ["Hf", 0.3702, 0.3917, 0.9288], ["O", 0.6476, 0.3117, 0.9611], ["Hf", 0.1397, 0.4959, 0.9335], ["O", 0.705, 0.2096, 0.9063], ["O", 0.5553, 0.3381, 0.9006], ["O", 0.1436, 0.8123, 0.6714], ["O", 0.6546, 0.8286, 0.6735], ["O", 0.3897, 0.7006, 0.8003], ["O", 0.0442, 0.2067, 0.8519], ["Hf", 0.9233, 0.7302, 0.8666], ["O", 0.4095, 0.9112, 0.8431], ["O", 0.1754, 0.6828, 0.9137], ["O", 0.0401, 0.5009, 0.675], ["O", 0.5574, 0.7405, 0.8435], ["O", 0.0621, 0.5439, 0.7829], ["Hf", 0.8317, 0.7588, 0.7653], ["O", 0.4335, 0.8018, 0.9003], ["Hf", 0.8172, 0.914, 0.7061], ["Hf", 0.1549, 0.0484, 0.9223], ["O", 0.3493, 0.4536, 0.7774], ["O", 0.36, 0.9954, 0.91], ["O", 0.4711, 0.3853, 0.7277], ["O", 0.5227, 0.5014, 0.9606], ["O", 0.7519, 0.0312, 0.814], ["Hf", 0.7167, 0.4125, 0.8092], ["O", 0.8473, 0.1562, 0.9588], ["O", 0.9166, 0.8786, 0.8453], ["O", 0.3694, 0.7773, 0.7287], ["O", 0.6054, 0.2888, 0.8463], ["O", 0.7933, 0.5508, 0.8459], ["Hf", 0.5385, 0.1849, 0.9304], ["O", 0.0063, 0.5294, 0.9587], ["O", 0.9687, 0.9542, 0.6719], ["O", 0.825, 0.5745, 0.7787], ["O", 0.6336, 0.3305, 0.6715], ["Hf", 0.1371, 0.9627, 0.6975], ["Hf", 0.5072, 0.8609, 0.6946], ["Hf", 0.0466, 0.0872, 0.7547], ["O", 0.0953, 0.8592, 0.8989], ["Hf", 0.7619, 0.1056, 0.7644], ["O", 0.2443, 0.8454, 0.7902], ["Hf", 0.8998, 0.4765, 0.749], ["Hf", 0.1481, 0.4141, 0.7716], ["O", 0.3346, 0.7054, 0.6727], ["Hf", 0.8727, 0.0292, 0.8471], ["Hf", 0.6725, 0.2132, 0.7]]}, "definitions": "The barrier for holes is the channel's valence edge less the insulator's, and that for electrons is the insulator's conduction edge less the channel's. By our own rule, the glass's valence edge passes over one filled level for every 20 anions, which in oxides usually puts it 0.2 to 0.7 eV under the highest, and with nitrogen can put it further. Its conduction edge passes over up to as many empty levels that are spread over fewer than ten atoms.", "notes_on_the_results": {"known_limit": "Against 12 measured cases on GaN and SiC, ten of this method's conduction edges were within about 0.8 eV, as often high as low. MgO's was about 3 eV too low, and that of an oxide of Al and Ti 1.5 eV too high. So a change in the barrier for electrons between insulators was no better than predicting none. "}, "run_times": ["r²SCAN and HSE06 on the channel's crystal (4 atoms): 11 s on 16 vCPUs (Intel Xeon).", "melt, quench and vibrations of the glass with PET-MAD, 6 runs (99 atoms): 858 to 1,550 s each on 4 vCPUs (AMD EPYC, Intel Xeon).", "r²SCAN relaxation of the glass in the DFT code, 6 runs (99 atoms): 121 to 575 s each on 16 vCPUs (AMD EPYC, Intel Xeon).", "levels of the glass in the DFT code, once with HSE06 and twice with dielectric-dependent PBE0, 6 runs (99 atoms): 457 to 883 s each on 16 vCPUs (AMD EPYC, Intel Xeon).", "melt and quench of the insulator on the channel with PET-MAD, 10 runs (282 atoms): 801 to 1,648 s each on 16 vCPUs (AMD EPYC, Intel Xeon).", "r²SCAN relaxation of the stack in the DFT code, 10 runs (372 atoms): 366 to 898 s each on 16 vCPUs (AMD EPYC, Intel Xeon)."]}